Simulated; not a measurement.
{"formula": "Nb2VIr", "space_group": "P4_2/mmc", "property": "orbital make-up of the electronic states", "method": {"name": "r²SCAN, with Löwdin's projections of the states", "program": "our DFT code", "known_error": "In our tests on 61 crystals, our DFT code and VASP agreed within 0.05 eV on a centre and 1 point on a share nine times in ten, but another choice of orbitals often changes a share by 10 to 60% of itself, and typically moves a centre by 0.1 eV, or by 0.3 for an early metal's d and 0.7 for a metal's p."}, "notes": ["Our DFT code projects the states on free atoms' orbitals, made orthogonal by Löwdin's method, and our own script averages over energy, so counts and shares are approximate.", "A shell's centre is the mean energy of the middle 80% of its filled states, over all its element's atoms, and its marks are the means around their 10% and 90% points. Its count includes its share of the bonds, so a formally empty shell has one too.", "Energies are from the Fermi level, and states are counted down to −12 eV, or −17 for Nb 4d and V 3d. A shell may have gaps between its marks, so its centre is a mean and needn't be a level. Weight in a distant band can pull a mark far out, and the centre too.", "Densities of states are of both spins, and are converged to about 5%, except beside narrow peaks and in dips. Those at the Fermi level are averaged over about 0.1 eV, so beside a steep edge they take in its tail.", "The rest of the states lies in shells that aren't named, such as most elements' outer s, or in no orbital, as between the atoms. Most metals' empty p shells aren't projected on, so their neighbours' counts and shares take in part of that weight.", "These states are calculated without spin–orbit coupling, which would split Ir 5d."], "caution": "The crystal's structure or ground state is in some doubt; see the notes after the results.", "structure": {"cell": {"a": 5.054, "c": 5.012}, "sites": [["Nb", "4j", 0.2522, 0, 0], ["V", "2f", 0.5, 0.5, 0.25], ["Ir", "2c", 0, 0.5, 0]], "relaxed_in": "r²SCAN", "starting_structure": "a calculated one from the Open Quantum Materials Database"}, "values": {"filled_shells": {"Nb 4d": {"electrons_per_atom": 4.3, "centre_eV": -2.53, "lower_mark_eV": -4.9, "upper_mark_eV": -0.7}, "V 3d": {"electrons_per_atom": 3.8, "centre_eV": -1.6, "lower_mark_eV": -4.0, "upper_mark_eV": -0.4}, "Ir 5d": {"electrons_per_atom": 7.8, "centre_eV": -3.61, "lower_mark_eV": -4.8, "upper_mark_eV": -1.7}}, "states_at_the_fermi_level_per_eV_per_atom": 0.68, "mean_states_per_eV_per_atom_in_ranges_from_the_fermi_level": {"−1.5 to 0 eV": 1.02, "−0.3 to 0 eV": 0.63, "0 to 0.3 eV": 0.8, "0 to 1.5 eV": 0.97}, "shares_at_the_fermi_level_percent": {"V 3d": 40, "Nb 4d": 37, "Ir 5d": 14, "the rest": 9}, "states_at_the_fermi_level_per_eV_per_atom_of_its_element": {"Nb 4d": 0.5, "V 3d": 1.08, "Ir 5d": 0.38}}, "ground_state": {"method": "r²SCAN", "program": "our DFT code", "energy_above_hull_meV_per_atom": 76, "magnetic_order": "antiferromagnetic", "kind_of_order_is_decided_in_this_method": false}, "notes_on_the_results": {"notes": ["Within 1.5 eV of the Fermi level the density of states, per eV and atom and averaged over about 0.1 eV, is highest (1.44) at −1.45 eV. It stays above half of that from −2.23 to −0.28 eV, which reaches beyond those 1.5 eV. Within 1.5 eV of the Fermi level it is lowest (0.54) at the upper end of that range.", "The remaining notes are on the crystal's structure and ground state.", "The magnetic order is undecided, since the lowest states are too close to rank with confidence. Only some starts reach its moments, and DFT often gives such a metal moments that the real one lacks, so this one's may not be real."]}, "run_times": {"this_property": ["Our DFT code, r²SCAN single point with density of states, 2 runs (8 atoms, 13×13×13 k-mesh for the density of states, spin-polarised): 68 s (7×7×7 k-mesh) and 2.2 min (11×11×11 k-mesh) on 16 vCPUs (Intel Xeon)."]}}